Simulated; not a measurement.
{"formula": "BaAuSn", "space_group": "Imm2", "property": "orbital make-up of the electronic states", "method": {"name": "r²SCAN, with Löwdin's projections of the states", "program": "our DFT code", "known_error": "In our tests on 61 crystals, our DFT code and VASP agreed within 0.05 eV on a centre and 1 point on a share nine times in ten, but another choice of orbitals often changes a share by 10 to 60% of itself, and typically moves a centre by 0.1 eV, or by 0.3 for an early metal's d and 0.7 for a metal's p."}, "notes": ["Our DFT code projects the states on free atoms' orbitals, made orthogonal by Löwdin's method, and our own script averages over energy, so counts and shares are approximate.", "A shell's centre is the mean energy of the middle 80% of its filled states, over all its element's atoms, and its marks are the means around their 10% and 90% points. Its count includes its share of the bonds, so a formally empty shell has one too.", "Energies are from the Fermi level, and states are counted down to −12 eV, or −17 for Ba 5p, Sn 5s and Sn 5p. A shell may have gaps between its marks, so its centre is a mean and needn't be a level. Weight in a distant band can pull a mark far out, and the centre too.", "Densities of states are of both spins, and are converged to about 5%, except beside narrow peaks and in dips. Those at the Fermi level are averaged over about 0.1 eV, so beside a steep edge they take in its tail.", "The rest of the states lies in shells that aren't named, such as most elements' outer s, or in no orbital, as between the atoms. Most metals' empty p shells aren't projected on, so their neighbours' counts and shares take in part of that weight.", "The empty d shell of Ba is projected on for the shares, and not for the counts.", "The d shell of Ba is wide enough to take in part of the neighbours' states, so its weight at the Fermi level can be too high.", "These states are calculated without spin–orbit coupling, which would split Au 5d, Ba 5p and Sn 5p."], "values": {"filled_shells": {"Ba 5p": {"electrons_per_atom": 6.0, "centre_eV": -14.19, "lower_mark_eV": -14.4, "upper_mark_eV": -13.6}, "Au 5d": {"electrons_per_atom": 9.8, "centre_eV": -4.76, "lower_mark_eV": -5.2, "upper_mark_eV": -4.0}, "Sn 5s": {"electrons_per_atom": 1.7, "centre_eV": -7.53, "lower_mark_eV": -8.9, "upper_mark_eV": -3.2}, "Sn 5p": {"electrons_per_atom": 3.5, "centre_eV": -2.56, "lower_mark_eV": -6.2, "upper_mark_eV": -0.9}}, "states_at_the_fermi_level_per_eV_per_atom": 0.27, "mean_states_per_eV_per_atom_in_ranges_from_the_fermi_level": {"−1.5 to 0 eV": 0.37, "−0.3 to 0 eV": 0.14, "0 to 0.3 eV": 0.56, "0 to 1.5 eV": 0.66}, "shares_at_the_fermi_level_percent": {"Ba 5d": 41, "Sn 5p": 30, "Sn 5s": 5, "Au 5d": 4, "the rest": 20}, "states_at_the_fermi_level_per_eV_per_atom_of_its_element": {"Ba 5d": 0.33, "Au 5d": 0.034, "Sn 5s": 0.042, "Sn 5p": 0.24}}, "structure": {"cell": {"a": 4.988, "b": 8.27, "c": 8.548}, "sites": [["Ba", "2a", 0, 0, 0], ["Ba", "2b", 0, 0.5, 0.0798], ["Au", "4d", 0, 0.2234, 0.3755], ["Sn", "4d", 0, 0.3107, 0.7092]], "relaxed_in": "r²SCAN", "starting_structure": "a calculated one from the Open Quantum Materials Database"}, "ground_state": {"method": "r²SCAN", "program": "our DFT code", "energy_above_hull_meV_per_atom": 0, "magnetic_order": "none"}, "notes_on_the_results": {"notes": ["Within 1.5 eV of the Fermi level the density of states, per eV and atom and averaged over about 0.1 eV, is highest (1.06) at +1.20 eV. It stays above half of that from +0.78 to +1.43 eV. Within 1.5 eV of the Fermi level it is lowest (0.12) at −0.25 eV."]}, "run_times": {"this_property": ["Our DFT code, r²SCAN single point with density of states, 2 runs (6 atoms, 8×8×8 k-mesh, 15×15×15 k-mesh for the density of states): 49 to 76 s each on 16 vCPUs.", "Of these, the runs added for the analysis of the shells (methods run: r²SCAN) used 20 vCPU-minutes.", "Of these, the runs added for the analysis of the Fermi level (methods run: r²SCAN) used 13 vCPU-minutes.", "A calculation may also rest on runs that weren't added for it."]}}